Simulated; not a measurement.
{"formula": "Zn2AsPO7", "space_group": "Cm", "property": "infrared spectrum", "method": {"name": "r²SCAN, from the harmonic vibrations at Γ and the Born charges", "program": "dft", "known_error": "In our tests of r²SCAN on 200 measured infrared and Raman lines of 41 crystals, half of the frequencies were within 1.6% and nine in ten within 7%, soft ones worst, but no intensity was compared with a measurement."}, "notes": ["By symmetry, the optical modes are 17A′ + 13A″, seen in both Raman and infrared spectra.", "Only a few kinds of bond are examined in naming a mode's motion, so it may also stretch others.", "The lines are at their harmonic, transverse frequencies, and a negative one is imaginary. Stability away from Γ wasn't calculated. Intensities are areas, averaged over directions and for a mole of the formula as it's written. A relative one has the largest as 100. Brackets give the direction of the field that is absorbed. Only the main shares of the kinetic energy are given.", "The remaining notes are on the crystal's structure and ground state.", "The gap in r²SCAN is typically 20 to 30% too narrow, by our tests."], "caution": "Some of these results are doubtful; see the notes after them.", "values": {"infrared_active_lines": 30, "strongest_line_cm-1": null, "as_calculated_for_the_unstable_structure": {"strongest_line_cm-1": 1132, "its_intensity_km_per_mol": 941, "total_intensity_km_per_mol": 7659, "highest_polar_longitudinal_frequency_cm-1": 1193, "lines": [{"frequency_cm-1": -35, "symmetry": "A″ (∥ b)", "relative_intensity": 1, "raman_active": true, "kinetic_energy": "O 66%, Zn 31%", "motion": "bends AsPO₇ groups"}, {"frequency_cm-1": 97, "symmetry": "A′ (⊥ b)", "relative_intensity": 17, "raman_active": true, "kinetic_energy": "Zn 43%, O 43%"}, {"frequency_cm-1": 122, "symmetry": "A″ (∥ b)", "relative_intensity": 0, "raman_active": true, "kinetic_energy": "Zn 82%, O 15%"}, {"frequency_cm-1": 144, "symmetry": "A″ (∥ b)", "relative_intensity": 7, "raman_active": true, "kinetic_energy": "O 44%, Zn 38%"}, {"frequency_cm-1": 148, "symmetry": "A′ (⊥ b)", "relative_intensity": 5, "raman_active": true, "kinetic_energy": "O 58%, Zn 30%", "motion": "bends AsPO₇ groups"}, {"frequency_cm-1": 168, "symmetry": "A″ (∥ b)", "relative_intensity": 3, "raman_active": true, "kinetic_energy": "O 63%, Zn 37%"}, {"frequency_cm-1": 173, "symmetry": "A′ (⊥ b)", "relative_intensity": 6, "raman_active": true, "kinetic_energy": "Zn 65%, O 22%"}, {"frequency_cm-1": 198, "symmetry": "A″ (∥ b)", "relative_intensity": 9, "raman_active": true, "kinetic_energy": "O 72%, Zn 19%"}, {"frequency_cm-1": 238, "symmetry": "A′ (⊥ b)", "relative_intensity": 42, "raman_active": true, "kinetic_energy": "O 43%, Zn 42%"}, {"frequency_cm-1": 285, "symmetry": "A′ (⊥ b)", "relative_intensity": 18, "raman_active": true, "kinetic_energy": "O 47%, As 35%"}, {"frequency_cm-1": 299, "symmetry": "A″ (∥ b)", "relative_intensity": 5, "raman_active": true, "kinetic_energy": "O 46%, Zn 31%, As 22%", "motion": "stretches Zn–O"}, {"frequency_cm-1": 315, "symmetry": "A′ (⊥ b)", "relative_intensity": 19, "raman_active": true, "kinetic_energy": "O 74%, Zn 17%"}, {"frequency_cm-1": 334, "symmetry": "A′ (⊥ b)", "relative_intensity": 19, "raman_active": true, "kinetic_energy": "O 70%, As 26%", "motion": "bends AsPO₇ groups"}, {"frequency_cm-1": 335, "symmetry": "A″ (∥ b)", "relative_intensity": 11, "raman_active": true, "kinetic_energy": "O 72%", "motion": "stretches Zn–O"}, {"frequency_cm-1": 350, "symmetry": "A′ (⊥ b)", "relative_intensity": 5, "raman_active": true, "kinetic_energy": "O 76%", "motion": "bends AsPO₇ groups"}, {"frequency_cm-1": 363, "symmetry": "A″ (∥ b)", "relative_intensity": 4, "raman_active": true, "kinetic_energy": "O 88%", "motion": "bends AsPO₇ groups"}, {"frequency_cm-1": 402, "symmetry": "A′ (⊥ b)", "relative_intensity": 4, "raman_active": true, "kinetic_energy": "O 93%", "motion": "bends AsPO₇ groups"}, {"frequency_cm-1": 445, "symmetry": "A″ (∥ b)", "relative_intensity": 22, "raman_active": true, "kinetic_energy": "O 92%", "motion": "bends AsPO₇ groups"}, {"frequency_cm-1": 468, "symmetry": "A′ (⊥ b)", "relative_intensity": 71, "raman_active": true, "kinetic_energy": "O 86%", "motion": "bends AsPO₇ groups"}, {"frequency_cm-1": 469, "symmetry": "A″ (∥ b)", "relative_intensity": 1, "raman_active": true, "kinetic_energy": "O 92%", "motion": "bends AsPO₇ groups"}, {"frequency_cm-1": 520, "symmetry": "A′ (⊥ b)", "relative_intensity": 5, "raman_active": true, "kinetic_energy": "O 66%, P 32%", "motion": "bends AsPO₇ groups"}, {"frequency_cm-1": 575, "symmetry": "A″ (∥ b)", "relative_intensity": 13, "raman_active": true, "kinetic_energy": "O 79%, P 20%", "motion": "bends AsPO₇ groups"}, {"frequency_cm-1": 626, "symmetry": "A′ (⊥ b)", "relative_intensity": 11, "raman_active": true, "kinetic_energy": "P 48%, O 43%"}, {"frequency_cm-1": 809, "symmetry": "A′ (⊥ b)", "relative_intensity": 37, "raman_active": true, "kinetic_energy": "O 95%", "motion": "stretches As–O symmetrically"}, {"frequency_cm-1": 832, "symmetry": "A″ (∥ b)", "relative_intensity": 66, "raman_active": true, "kinetic_energy": "O 81%, As 19%", "motion": "stretches As–O antisymmetrically"}, {"frequency_cm-1": 850, "symmetry": "A′ (⊥ b)", "relative_intensity": 92, "raman_active": true, "kinetic_energy": "O 80%, As 19%", "motion": "stretches As–O antisymmetrically"}, {"frequency_cm-1": 966, "symmetry": "A′ (⊥ b)", "relative_intensity": 94, "raman_active": true, "kinetic_energy": "O 78%, P 22%", "motion": "stretches P–O"}, {"frequency_cm-1": 1028, "symmetry": "A′ (⊥ b)", "relative_intensity": 43, "raman_active": true, "kinetic_energy": "O 93%", "motion": "stretches P–O"}, {"frequency_cm-1": 1076, "symmetry": "A′ (⊥ b)", "relative_intensity": 85, "raman_active": true, "kinetic_energy": "O 70%, P 30%", "motion": "stretches P–O"}, {"frequency_cm-1": 1132, "symmetry": "A″ (∥ b)", "relative_intensity": 100, "raman_active": true, "kinetic_energy": "O 59%, P 41%", "motion": "stretches P–O antisymmetrically"}]}}, "structure": {"cell": {"a": 6.682, "b": 8.31, "c": 4.726, "beta": 106.42}, "sites": [["Zn", "4b", 0, 0.1927, 0], ["As", "2a", 0.258, 0, 0.6182], ["P", "2a", 0.6954, 0, 0.4389], ["O", "2a", 0.0975, 0, 0.2756], ["O", "2a", 0.5096, 0, 0.5876], ["O", "2a", 0.8853, 0, 0.7164], ["O", "4b", 0.1893, 0.3481, 0.2607], ["O", "4b", 0.2527, 0.1678, 0.8145]], "relaxed_in": "r²SCAN", "starting_structure": "a calculated one from the Open Quantum Materials Database"}, "ground_state": {"method": "r²SCAN", "program": "dft", "energy_above_hull_meV_per_atom": 13, "magnetic_order": "none"}, "notes_on_the_results": {"notes": ["The second strongest line, at 966 cm⁻¹, is 94% as strong as the strongest, so a small error could make them change places. No line or strength counts as a value, since the structure is unstable.", "The Born charges, as means over directions and each element's atoms, are 2.43 for Zn, 3.88 for As, 3.96 for P and −1.82 for O. A line's dipole needn't follow from the mean Born charges, since their principal values run from −4.14 to −1.01 for O.", "An imaginary frequency means that in r²SCAN the crystal would distort along that vibration. Moving the atoms along the vibration at 35i cm⁻¹ would lower the space group to P1."]}, "run_times": {"this_property": ["r²SCAN DFPT Γ-point phonons, permittivity and Born charges with their ground state (11 atoms, 80 k-points, further k-points of its own for the field's response): 16 s on 16 vCPUs (AMD EPYC)."]}}